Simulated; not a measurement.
{"formula": "(NH4)2SO4", "space_group": "Pna2_1", "property": "refractive index and optical absorption", "method": {"name": "r²SCAN+rVV10 by independent particles, moved to HSE06's gap, without excitons, local fields, phonons or spin–orbit coupling", "program": "dft", "known_error": "In our tests on three crystals of molecules or rare-gas atoms the refractive index was 6 to 9% too high, partly because their relaxed cells are denser than the measured ones."}, "notes": ["The onsets rest on HSE06's gap, which is too narrow in such crystals, and leave out excitons, which lower a real edge and so take back much of that error, or reverse it. In our two tests, that gap lay 0.3 and 0.4 eV above the measured edge of absorption.", "The remaining notes are on the crystal's structure and ground state.", "In a crystal of molecules, the gap in r²SCAN+rVV10 was typically 35 to 45% narrower than by G₀W₀ in our tests."], "values": {"refractive_index_at_long_wavelengths": 1.54, "electronic_permittivity": 2.39, "refractive_index_at_589_nm": 1.55, "refractive_index_at_589_nm_by_polarisation": {"along a": 1.55, "along b": 1.55, "along c": 1.56}, "birefringence_at_long_wavelengths": 0.006, "birefringence_at_589_nm": 0.006, "abbe_number": 85, "onset_of_direct_absorption_at_1_per_μm_eV": 8.62, "onset_above_band_gap_eV": 1.35, "onset_of_direct_absorption_at_10_per_μm_eV": 9.29, "direct_absorption_at_589_nm_per_μm": 0, "efficiency_of_an_ideal_solar_cell_0.5_μm_thick_by_direct_absorption_percent": 0.0}, "measured": ["Measured on (NH4)2SO4 (mascagnite, Pnma): refractive index 1.533.", "Measured on (NH4)2SO4 (mascagnite): refractive index 1.523 (at 589 nm, anisotropic crystal).", "Measured on (NH4)2SO4 (phase not stated): refractive index 1.52 (single crystal, visible region).", "Measured on (NH4)2SO4 (mascagnite): refractive index 1.523 (biaxial crystal).", "Measured on (NH4)2SO4 (mascagnite, Pnma): refractive index 1.523 (at 589 nm, anisotropic crystal).", "Measured on (NH4)2SO4 (Pnma): refractive index 1.52 (at 500 nm).", "Measured on (NH4)2SO4 (Pnma): refractive index 1.521 (at 589 nm)."], "structure": {"cell": {"a": 7.87, "b": 10.392, "c": 5.876}, "sites": [["N", "4a", 0.0172, 0.1978, 0], ["N", "4a", 0.176, 0.3922, 0.4806], ["H", "4a", 0.0178, 0.2959, 0.0017], ["H", "4a", 0.0418, 0.1631, 0.1616], ["H", "4a", 0.0565, 0.3598, 0.4354], ["H", "4a", 0.1007, 0.8366, 0.4547], ["H", "4a", 0.1089, 0.1646, 0.8883], ["H", "4a", 0.1828, 0.4067, 0.6543], ["H", "4a", 0.1965, 0.4782, 0.3956], ["H", "4a", 0.2347, 0.8258, 0.9309], ["S", "4a", 0.242, 0.0746, 0.4866], ["O", "4a", 0.0582, 0.0895, 0.4466], ["O", "4a", 0.1615, 0.6547, 0.822], ["O", "4a", 0.2138, 0.6166, 0.2219], ["O", "4a", 0.2063, 0.4372, 0.9585]], "relaxed_in": "r²SCAN+rVV10", "starting_structure": "a measured one from the Crystallography Open Database"}, "ground_state": {"method": "r²SCAN+rVV10", "program": "dft", "energy_above_hull_meV_per_atom": 0, "magnetic_order": "none"}, "notes_on_the_results": {"notes": ["Every transition is moved up by 1.31 eV, which makes the least direct gap 7.27 eV, as in HSE06. That is also its band gap, to within 0.02 eV.", "The transition across r²SCAN+rVV10's least direct gap, at Γ, is forbidden or nearly so: its Kane energy 2|p|²/m is under 0.01 eV. The first transition at that point whose mean Kane energy is 1 eV or more lies 1.72 eV higher.", "Direct absorption that is under 1 per μm, but can still matter in a thick piece, begins at the least direct gap of 7.27 eV.", "Some polarisation reaches 1 per μm at 8.55 eV, and at 8.68 eV all of them do, a spread of 0.14 eV. By axis, it is first reached at 8.55 eV along a, 8.68 eV along b and 8.63 eV along c.", "Up to 14 eV, the mean ε₂, smoothed by 0.1 eV, has peaks of 2.6 at 11.3 eV and 2.5 at 13.7 eV."]}, "run_times": {"this_property": ["HSE06 single point with band energies (60 atoms, 18 k-points, bands at 7 k-points): 44 s on 16 vCPUs (AMD EPYC).", "r²SCAN+rVV10 single point with independent-particle optics (60 atoms, 36 k-points, 18-point k-mesh for the optics, 232 bands, k·p interpolation between the k-points): 59 s on 16 vCPUs (AMD EPYC).", "r²SCAN+rVV10 single point with independent-particle optics (60 atoms, 36 k-points, 1 k-point for the optics, 96 empty bands): 35 s on 16 vCPUs (AMD EPYC).", "Together these used 37 vCPU-minutes."]}}